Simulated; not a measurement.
{"formula": "YMnInTe3", "space_group": "P2_1/m", "property": "relaxed structure and formation energy", "method": {"name": "r²SCAN+rVV10", "program": "our DFT code"}, "notes": ["The values with spin–orbit coupling rest on a further run, with no atom moved and the spins started along c. All the others leave it out. In our tests on six compounds, our DFT code and VASP differed by 0.01 eV per atom on average in the coupling's effect on the formation energy.", "The hull is built from a list of measured and predicted phases of these elements, in the same method. Most of those were relaxed by a learned potential and then loosely by DFT, which in a few left the potential's cell as it was.", "In our tests the cohesive energies of 22 transition metals missed by 0.4 eV per atom on average, and a compound carries its elements' errors in proportion.", "A label such as Te1 counts that element's sites, in the structure's order.", "Our list of phases has no other structure of this formula, so none was compared.", "Without a U, the gap in r²SCAN+rVV10 of a compound with moments on an open d shell can be several times too narrow.", "r²SCAN+rVV10 can choose the wrong magnetic order, or give one to a crystal that really has none."], "caution": "Some of these results are doubtful; see the notes after them.", "values": {"formation_energy_eV_per_atom": -0.931, "energy_above_hull_meV_per_atom": 33, "cohesive_energy_eV_per_atom": 3.93, "band_gap_eV": 0.76, "gap_is_direct": false, "least_direct_gap_eV": 1.25, "density_g_per_cm3": 5.39, "volume_Å3_per_atom": 32.93, "magnetic_order": "antiferromagnetic", "kind_of_order_is_decided_in_this_method": true, "net_moment_μB_per_formula_unit": 0.0, "formation_energy_with_spin_orbit_eV_per_atom": -0.921, "band_gap_with_spin_orbit_eV": 0.7, "dimensions_of_bonding": 3, "is_polar": false, "nearest_neighbours_Å": {"Mn–Te": 2.7, "Y–Te": 3.05, "In–Te": 3.29}, "neighbours": {"Y": "6 Te at 3.05 to 3.18 Å [YTe₆ octahedron]", "Mn": "4 Te (1 at 2.70, 1 at 2.71 and 2 at 2.74 Å) and 2 Mn at 3.04 Å [MnTe₄ tetrahedron, angles 106 to 112°]", "In": "7 Te at 3.29 to 3.79 Å", "Te1": "3 Y (1 at 3.05 and 2 at 3.07 Å) and 2 In at 3.31 Å", "Te2": "3 Mn (1 at 2.71 and 2 at 2.74 Å), 1 Y at 3.18 Å and 2 In at 3.79 Å", "Te3": "1 Mn at 2.70 Å, 2 Y at 3.08 Å and 3 In (1 at 3.29 and 2 at 3.50 Å)"}, "shortest_distances_of_other_pairs_Å": {"Y–Mn": 3.73}, "lowest_mixture_of_other_formulas": [{"formula": "Y2Te3", "space_group": "Fddd", "share_of_atoms": 0.417, "formation_energy_eV_per_atom": -1.685, "structure_is_from": "the Materials Project"}, {"formula": "MnTe", "space_group": "P4/nmm", "share_of_atoms": 0.333, "formation_energy_eV_per_atom": -0.568, "structure_is_from": "our own calculations"}, {"formula": "In4Te3", "space_group": "Pnnm", "share_of_atoms": 0.194, "formation_energy_eV_per_atom": -0.377, "structure_is_from": "the Materials Project"}, {"formula": "In", "share_of_atoms": 0.056}], "energy_above_that_mixture_meV_per_atom": 33}, "structure": {"cell": {"a": 9.341, "b": 4.383, "c": 10.013, "beta": 105.4}, "sites": [["Y", "2e", 0.1683, 0.25, 0.1432], ["Mn", "2e", 0.5778, 0.25, 0.5978], ["In", "2e", 0.6977, 0.25, 0.2142], ["Te", "2e", 0.0525, 0.25, 0.8283], ["Te", "2e", 0.282, 0.25, 0.4725], ["Te", "2e", 0.6048, 0.25, 0.8734]], "relaxed_in": "r²SCAN+rVV10", "before_relaxation": {"source": "a calculated one from the Open Quantum Materials Database", "space_group": "P2_1/m", "cell": {"a": 8.689, "b": 4.394, "c": 11.182, "beta": 108.49}, "sites": [["Y", "2e", 0.1867, 0.25, 0.1426], ["Mn", "2e", 0.5781, 0.25, 0.607], ["In", "2e", 0.7634, 0.25, 0.2938], ["Te", "2e", 0.0629, 0.25, 0.8546], ["Te", "2e", 0.2579, 0.25, 0.4422], ["Te", "2e", 0.5551, 0.25, 0.8398]]}}, "notes_on_the_results": {"notes": ["DFT reaches this structure both by itself and after a learned potential has taken the relaxation's first steps. No distortion of lower symmetry was looked for, except any that an order of spins or orbitals brings, so the crystal may be unstable against one.", "The crystal's relaxation moved far from the starting structure.", "Through its 6 Te, Y shares edges with 4 Y, 2 Mn and 4 In, and corners with 1 Mn and 6 In. Through its 4 Te, Mn shares edges with 2 Y, 2 Mn and 3 In, and corners with 1 Y, 2 Mn (Mn–Te–Mn 106°) and 3 In. Through its 7 Te, In shares faces with 2 In, edges with 4 Y, 3 Mn and 2 In, and corners with 6 Y and 3 Mn.", "The formation energy is relative to hcp Y (ferromagnetic in r²SCAN+rVV10, unlike the real metal; the moments lower that metal by about 40 meV per Y atom), antiferromagnetic δ-Mn (lower in r²SCAN+rVV10 than its usual form), fcc In and trigonal Te.", "The MnTe in the mixture lies 12 meV per atom below its usual form, which is in space group P6_3/mmc (COD 1537607).", "The band gap is indirect, from the zone-boundary point k = (0.5, 0, −0.5) to the zone-boundary point k = (0, 0.5, 0). The least direct gap lies at the zone-boundary point k = (0.5, 0, −0.5). Here k is in the reciprocal axes of the conventional cell."], "on_the_method": {"known_error": "On compounds with a large volume per atom in our tests, it missed measured formation enthalpies by 0.06 eV per atom and volumes by 1.7% on average. Its competing phases and elements may have used any of our builds. Put on one zero, their energies agreed within 0.13 meV per atom in nine of ten, but about one magnetic run in fifty ended in another state."}}, "run_times": {"relaxation_and_ground_state": ["The learned potential PET-OMat, first guess at the structure, which DFT may not use (12 atoms): 8 s on 4 vCPUs (AMD EPYC).", "Our DFT code, r²SCAN+rVV10 single point, 7 runs (12 atoms, spin-polarised): from 22 s to 76 s (both of those: 36 k-points, light settings) on 4 vCPUs (Intel Xeon), summing to 4.4 min.", "Our DFT code, r²SCAN+rVV10 single point, 18 runs (spin-polarised): from 12 s (12 atoms, 48 k-points, light settings) to 52 s (24 atoms, 48 k-points, light settings) on 16 vCPUs (Intel Xeon), summing to 8.0 min.", "Our DFT code, r²SCAN+rVV10 relaxation, 8 runs (12 atoms, spin-polarised): from 17 s (30 k-points, 4 steps) to 58 s (48 k-points, 8 steps) on 16 vCPUs (Intel Xeon), summing to 5.2 min.", "Our DFT code, r²SCAN+rVV10 single point with band energies, 3 runs (12 atoms, spin-polarised): from 24 s (36 k-points, bands at 13 k-points) to 1.7 min (100 k-points, bands at 125 k-points) on 16 vCPUs (Intel Xeon), summing to 2.9 min.", "Our DFT code, r²SCAN+rVV10+SOC single point with band energies (12 atoms, 36 k-points, bands at 13 k-points): 45 s on 16 vCPUs (Intel Xeon).", "Together these used 4.8 vCPU-hours."]}}